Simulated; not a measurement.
{"formula": "Zn2GaO2N", "space_group": "Cmc2_1", "property": "point defect", "of": {"defect": "N on O's site"}, "method": {"name": "r²SCAN supercell at one k-point, searched from several starting structures in PBEsol, relaxed in VASP, given its energies by single points in our DFT code, corrected for its size, and set against HSE06's band edges", "program": "VASP 6.6.1 for the supercells' structures, with our DFT code for their energies, our DFT code for the band edges and the permittivity, and pydefect 0.10.1 for the correction", "known_error": "This sort of defect wasn't checked systematically, but donors' levels deeper than 0.1 eV were 0.4 eV from measured ones on average, and anion vacancies' 0.6 eV; formation energies were 0.5 eV off for Schottky and Frenkel pairs, nearly all in halides, and a like calculation of neutral oxygen vacancies was 0.8 eV off. All those tests but the oxygen vacancies' had VASP's energies for the supercells, and not our DFT code's. The cells weren't relaxed again in our DFT code, which would usually change the energies only slightly. A capture's relaxation and emission peak are more sensitive to that."}, "notes": ["Charges from +1 to −1 were calculated, in a supercell of 72 atoms whose images lie 9.6 Å apart. There, at one mean-value k-point, away from Γ, VASP relaxed nine defect structures with PBEsol, and then, with r²SCAN, the best at each charge that the defect held. A relaxation stops, often at its first step in the second functional, once it is predicted to gain under 4 meV more in the first or 8 meV in the second, and that gain is counted. One that runs out of steps may have up to 50 meV left. The size correction (after Kumagai and Oba) uses a static permittivity of 9.2 to 10.6 by axis.", "The remaining notes are on the crystal's structure and ground state.", "The gap of an oxide of Zn, Cd, In or tetravalent Sn in r²SCAN is often half the real one."], "caution": "Some of these results are doubtful; see the notes after them.", "structure": {"cell": {"a": 9.607, "b": 5.59, "c": 5.229}, "sites": [["Zn", "8b", 0.1613, 0.1707, 0], ["Ga", "4a", 0, 0.3443, 0.4941], ["O", "8b", 0.1602, 0.1729, 0.6118], ["N", "4a", 0, 0.3433, 0.1331]], "relaxed_in": "r²SCAN", "starting_structure": "a calculated one from the Alexandria database"}, "values": {"host_band_gap_eV": 2.64, "stable_charges": null, "transition_levels": [{"charges": "0/-1", "above_valence_band_eV": 1.34, "below_conduction_band_eV": 1.3}], "formation_energy_with_fermi_level_at_valence_band_top_eV": {"+1": null, "0": 2.18, "-1": 3.52}, "formation_energy_with_fermi_level_in_mid_gap_eV": 2.18, "growth_for_these_energies": {"chemical_potentials_from_elements_at_0_K_eV": {"N": -0.84, "O": -3.27}, "in_equilibrium_with": ["the phases into which the crystal would decompose, in its place", "elemental Zn", "solid ZnO from the Materials Project", "solid ZnGaON from our own calculations", "solid ZnGa₂O₄ from the Materials Project"]}, "unpaired_electrons": {"0": 1, "-1": 0}, "capture_of_a_carrier": {"charge_before": -1, "captures": "hole", "zero_phonon_line_eV": 1.34, "relaxation_energy_eV": null, "mean_phonon_energy_meV": null, "huang_rhys_factor": null, "classical_barrier_to_nonradiative_capture_eV": null, "emission_peak_if_radiative_eV": null, "emission_width_at_300_K_eV": null}}, "ground_state": {"method": "r²SCAN", "program": "our DFT code", "energy_above_hull_meV_per_atom": 18, "magnetic_order": "none"}, "notes_on_the_results": {"notes": ["Aligned by the mean electrostatic potential, HSE06's valence-band top lies 0.74 eV below r²SCAN's, and its conduction-band bottom 0.33 eV above r²SCAN's, whose gap is 1.57 eV with the supercell's settings. Unless it is said below, a deep level stays put while those edges move, so its depth changes by that edge's shift.", "The formation energies and levels are from single points in our DFT code with r²SCAN, at the same k-point, on the structures that VASP relaxed: the perfect cell's and the defect's at charges of +1, 0 and −1, and also as the trapped hole distorts it. The elements' energies are our DFT code's too, as the chemical potentials are. The structures, the spins, the orbitals that decide which states count and the relaxation that follows a capture are VASP's. So are r²SCAN's own gap and band edges above.", "It isn't known whether the defect can turn positive.", "At a charge of −1, it has 1 Ga at 1.88 Å and 3 Zn at 1.93 Å, where O had 1 Ga at 1.91 Å and 3 Zn at 2.02 Å. At a charge of 0, with one unpaired electron and 32% of the atoms' spin on one N, it has 1 Ga at 1.93 Å and 3 Zn at 1.94 Å, where O had 1 Ga at 1.91 Å and 3 Zn at 2.02 Å.", "By these energies the crystal can't form from N₂ and O₂ at 1000 K and 1 bar (−1.03 eV for N and −1.10 eV for O), so, of the growths that its competing phases allow, the one that needs the least of those gases is taken, whether or not it is the best. These energies put the crystal 18 meV per atom above its competing phases of other formulas, which is within the functional's error, so it is taken as level with them, which narrows the chemical potentials' range or fixes them.", "At a charge of −1 the defect can capture a hole from the valence-band top, which frees 1.34 eV. The energy that the atoms then give to phonons is uncertain, since before they move the captured carrier may lie partly in a band, so it isn't given, and nor is what follows from it. Any error in HSE06's gap passes into these energies.", "At a charge of +1, where it isn't stable, the last carriers may be the band's own, which only so small a cell holds near the defect. Only the nearest neighbours are listed, so longer bonds may be left out. HSE06 often makes so wide a gap too narrow, by a few tenths of an eV or, in the widest, by over 2 eV, so levels may lie further from one edge or both than is given, and one just inside the true gap may be missed. The edges' error also passes into the formation energies of charged states, and of those with a shallow or localised carrier.", "With two or more holes, this defect may have a lower structure than the search found, since the atoms around it can then bond or move in more ways than were tried. So the values that this is likeliest to change aren't given, and the others are for the structures that were found."]}, "run_times": {"this_property": ["Our DFT code, r²SCAN single point, 6 runs: from 15 s (72 atoms, 1 k-point, charged cell) to 60 s (72 atoms, 1 k-point, spin-polarised, charged cell) on 4 vCPUs, summing to 2.9 min.", "Our DFT code, HSE06 single point (12 atoms, 64 k-points): 21 s on 16 vCPUs (AMD EPYC).", "Our DFT code, r²SCAN single point with band energies, 2 runs (12 atoms, 126 k-points): 10 s (bands at 4 k-points) and 12 s (bands at 16 k-points) on 4 vCPUs (Intel Xeon).", "Our DFT code, r²SCAN DFPT Γ-point phonons, permittivity and Born charges with their ground state (12 atoms, 5×5×5 k-mesh, further k-points of its own for the field's response): 4.1 min on 4 vCPUs (Intel Xeon Platinum 8488C).", "pydefect, finite-size charge corrections, 16 runs: 2 to 4 s each on 4 vCPUs (AMD EPYC), summing to 47 s.", "Its runs, timed or not, include those on the perfect crystal, and any on an element, but not those behind its hull of competing phases."]}}